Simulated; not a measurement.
{"subject": "A step of wet etching: the Si–O bond of Si(OH)F₂–OSiH₃, attacked in water by H₂F₃⁻, with 3 further water molecules", "context": "The cluster is a free molecule that stands for one site of SiO₂, with no lattice to hold it. The etchant is met in concentrated HF. Clusters and etchants are crossed systematically, so this needn't be a workable etch, and one step's rate isn't a film's etch rate.", "cluster_smiles": "O[Si:1](F)(F)[O:2][SiH3]", "etchant_smiles": "[F-:3].F.F", "numbered_atoms": "1 is the centre, 2 leaves it, and 3 or an atom like it attacks. Protons on N, O, S and halogens are free to move, so the names are of the starting forms.", "total_charge": -1, "method": {"search": "A learned potential (OrbMol-v2), with a correction for the solvent that we fitted to DFT, searched at random for the complexes, intermediates and saddles, with protons passing directly or by way of the other molecules. It kept only paths on which the named etchant breaks the named bond, though a water may bind the centre too, and which leave the cluster's other bonds whole. So an attack by another of the molecules, on another bond or on a capping group may be faster. Most of that search ran on a quicker network that we taught to copy the potential, which then refined the lowest. All structures are closed shells, so no path by way of radicals, or of the solid's own electrons and holes, was searched.", "structures_and_vibrations": "B3LYP-D4 in PySCF, in a C-PCM continuum of water with SMD's radii (but at least 2 Å for metals), then converged the lowest candidates, followed each saddle downhill to both its ends by relaxations in short steps, and gave the vibrations, by differences of its forces. Its basis is def2-SVP on H to F, and def2-TZVP on heavier atoms without the main groups' f functions, with diffuse functions on N, chalcogens and halogens. Every structure, vibration and energy here is from DFT or beyond. ", "energies": "Final energies are single points by PySCF, in the def2-TZVPD basis with density fitting, in SMD's continuum of water at 25 °C, with SMD18's radii for Br and I and at least 2 Å for each metal. Elements past Kr have def2's scalar-relativistic core potentials, and there is no other relativity, no spin–orbit coupling and no counterpoise correction. The second continuum is C-PCM, with 1.2 times the van der Waals radii (1.32 Å for H, and at least 2.4 Å for metals) and no surface tensions. The values in a vacuum are on the same structures. There most ions with two or more negative charges don't bind their last electrons, which only the basis holds in. CCSD(T) is a composite estimate of its basis limit in a vacuum, with ωB97M-V's solvation energy added: Hartree–Fock in quadruple zeta, MP2's correlation extrapolated from triple and quadruple zeta (both by PySCF), and Psi4's DLPNO-CCSD(T) less its local MP2 in triple zeta, with its normal cut-offs, but for a tight one on pairs and looser ones on triples. The bases are jun-cc-pV(n+d)Z for H, B to F and Al to Cl, cc-pwCVnZ for the d block, and aug-cc-pwCVnZ less its highest diffuse shell for the heavier p block, with core potentials from Cu on. The d block's outer cores and the heavier p block's d shells are correlated, and other cores are frozen. On 14 small reactions of ours, the local approximation was 0.014 eV (0.6% of their mean size) from canonical CCSD(T) on average, and at most 0.04 eV (3%), and bound every complex a little too weakly.", "charges_and_bond_orders": "Charges, Wiberg's bond orders (both in intrinsic atomic orbitals) and frontier levels are ωB97M-V's in SMD. Atoms are numbered by their lines in that point's own structure, and angles are in degrees.", "free_energies": "A free energy adds to each method's energy the zero-point and thermal terms of a rigid rotor and harmonic oscillator, with Grimme's free-rotor entropy for soft modes, at 1 mol/L. Each state is the lowest arrangement that was found for it, with no symmetry number or entropy of conformers, so values are for one bond. Changes of conformer and of hydrogen bonds, the moves of protons away from an intermediate's centre or within the reactants' and products' complexes, and a metal's uptake of water are all taken to be fast.", "barriers_and_rates": "The barrier is the largest rise in free energy along the path, from the separate reactants, their complex, or any intermediate that is reached before that rise's top. B3LYP-D4, with estimated thermal terms, judges which minima off the path are so reached. But where such a minimum seemed deep enough to raise the barrier, and its way in lay within about 30 kJ/mol of that top, ωB97M-V at 25 °C settles it for all methods. Every method's barrier is along the path that is lowest by ωB97M-V, which needn't be its own lowest. Rates are Eyring's, with no tunnelling or recrossing. The continuum is that of pure water at 25 °C at every temperature, which is a rough stand-in for a hot or concentrated bath, and its own entropy is counted in the energy. Bringing molecules together costs a gas's entropy here, so a barrier from the separate reactants probably grows too fast with temperature, by roughly 15 kJ/mol in 100 K, and these rates give no reliable activation energy."}, "known_errors": "These calculations missed their check against measurements, in every method. On 31 measured rates of molecules in water, ωB97M-V's barriers are 13 kJ/mol (17%) off on average, which is over a hundredfold in rate. It orders 49 of 53 clearly different pairs of molecules' rates rightly, but its differences are about as far off as the measured ones are large. Against 19 etch rates of Si, Ge and their compounds, each taken as one site's barrier, it's 27 kJ/mol (30%) off, and orders only 16 of 21 clear pairs rightly, so it doesn't predict selectivities. Its 22 activation energies are 30 kJ/mol (51%) too low on average. No molecule tested an oxidation, fluoride's attack on Si, or any bond of Si or Ge but Si–O, and nothing tested HfO₂, ZrO₂, a low-k film or any III–V compound but AlN. For Si–O bonds, ωB97M-V's barriers are 13 kJ/mol (19%) too high on average for four methylsiloxanes with H₃O⁺ and OH⁻, but 30 (30%) too low against six etch rates of silica. In our own tests, three new searches in place of the one, with an earlier and less thorough way of following them up, moved 102 barriers by 4 kJ/mol (6%) on average, 13 of them by over 10, and by at most 26. Converging and vibrating the structures again in a triple-zeta basis on every atom moved 21 smaller cases' barriers by 1.2 kJ/mol (1.4%) on average, and by at most 4. The forces leave out the grid's response. Adding it, on a finer grid, moved 34 structures' free energies by 0.3 kJ/mol on average (0.4% of a typical barrier), and by at most 3.", "separate_reactants": {"about": "The zero of every level is the cluster alone at 1 mol/L, and the etchant together with its waters at 1 mol/L, each in the continuum.", "cluster": {"centre": "Si2", "centre's_charge": 2.09, "centre's_neighbours": [{"atoms": "Si2–O5", "group": "O(Si), which leaves", "length_ang": 1.585, "bond_order": 0.78, "charge": -1.02, "hydrogen_bonds_accepted": 0}, {"atoms": "Si2–O1", "group": "OH", "length_ang": 1.609, "bond_order": 0.79, "charge": -0.91, "hydrogen_bonds_accepted": 0, "angle_from_the_leaving_atom": 111}, {"atoms": "Si2–F3", "group": "F", "length_ang": 1.598, "bond_order": 0.64, "charge": -0.58, "hydrogen_bonds_accepted": 0, "angle_from_the_leaving_atom": 110}, {"atoms": "Si2–F4", "group": "F", "length_ang": 1.598, "bond_order": 0.64, "charge": -0.58, "hydrogen_bonds_accepted": 0, "angle_from_the_leaving_atom": 110}], "highest_filled_eV": -11.554, "lowest_empty_eV": 0.622, "imaginary_modes_counted_as_real_per_cm": ["61i"]}, "etchant_with_its_waters": {"molecules": "HF₂⁻ + HF + 3 H₂O", "highest_filled_eV": -11.493}}, "mechanism": "associative: the centre takes a new group, and the bond breaks afterwards", "lowest_path_found": [{"point": "the reactants' complex", "molecules": "Si₂H₄O₂F₂ + HF₂⁻ + F⁻ + H₃O⁺ + 2 H₂O", "free_energy_at_25_C_kJ_per_mol": {"PBE0-D3(BJ)": 19.6, "r²SCAN-D4": 11.7, "LC-ωPBE-D3(BJ)": 25.1, "ωB97M-V in C-PCM": 28.0}, "energy_without_thermal_terms_by_ωB97M-V_kJ_per_mol": -39.5, "centre": "Si2", "centre's_charge": 2.06, "centre's_neighbours": [{"atoms": "Si2–O5", "group": "O(Si), which leaves", "length_ang": 1.594, "bond_order": 0.77, "charge": -1.02, "hydrogen_bonds_accepted": 0}, {"atoms": "Si2–O1", "group": "OH", "length_ang": 1.597, "bond_order": 0.83, "charge": -0.94, "hydrogen_bonds_accepted": 1, "angle_from_the_leaving_atom": 116}, {"atoms": "Si2–F3", "group": "F", "length_ang": 1.602, "bond_order": 0.63, "charge": -0.58, "hydrogen_bonds_accepted": 0, "angle_from_the_leaving_atom": 110}, {"atoms": "Si2–F4", "group": "F", "length_ang": 1.603, "bond_order": 0.63, "charge": -0.58, "hydrogen_bonds_accepted": 0, "angle_from_the_leaving_atom": 107}]}, {"point": "saddle 1", "what": "Between the two ends of its descents, Si2–F7 forms, H17 moves from F8 to F9 and H23 moves from F7 to O12.", "unstable_mode_per_cm": "166i", "that_mode_mostly_changes": ["Si2–F7", "F7–H23", "O12–H23"], "free_energy_at_25_C_kJ_per_mol": {"ωB97M-V": 24.9, "PBE0-D3(BJ)": 29.5, "r²SCAN-D4": 15.6, "LC-ωPBE-D3(BJ)": 32.1, "ωB97M-V in C-PCM": 31.7}, "energy_without_thermal_terms_by_ωB97M-V_kJ_per_mol": -36.9, "centre": "Si2", "centre's_charge": 2.02, "centre's_neighbours": [{"atoms": "Si2–O5", "group": "O(Si), which leaves", "length_ang": 1.61, "bond_order": 0.75, "charge": -1.02, "hydrogen_bonds_accepted": 0}, {"atoms": "Si2–O1", "group": "OH", "length_ang": 1.615, "bond_order": 0.78, "charge": -0.9, "hydrogen_bonds_accepted": 1, "angle_from_the_leaving_atom": 121}, {"atoms": "Si2–F3", "group": "F", "length_ang": 1.606, "bond_order": 0.63, "charge": -0.58, "hydrogen_bonds_accepted": 0, "angle_from_the_leaving_atom": 115}, {"atoms": "Si2–F4", "group": "F", "length_ang": 1.626, "bond_order": 0.59, "charge": -0.61, "hydrogen_bonds_accepted": 0, "angle_from_the_leaving_atom": 102}, {"atoms": "Si2–F7", "group": "F", "length_ang": 2.37, "bond_order": 0.15, "charge": -0.63, "hydrogen_bonds_accepted": 1, "angle_from_the_leaving_atom": 79}], "other_changing_bonds": [{"atoms": "F7–H23", "length_ang": 1.231, "bond_order": 0.33}, {"atoms": "F8–H17", "length_ang": 1.168, "bond_order": 0.39}, {"atoms": "F9–H17", "length_ang": 1.117, "bond_order": 0.43}, {"atoms": "O12–H23", "length_ang": 1.128, "bond_order": 0.5}]}, {"point": "intermediate 1", "what": "an adduct", "molecules": "Si₂H₄O₂F₃⁻ + 2 HF + 3 H₂O", "free_energy_at_25_C_kJ_per_mol": {"ωB97M-V": -4.4, "PBE0-D3(BJ)": 2.6, "r²SCAN-D4": -9.4, "LC-ωPBE-D3(BJ)": 3.4, "ωB97M-V in C-PCM": 4.9}, "energy_without_thermal_terms_by_ωB97M-V_kJ_per_mol": -77.5, "centre": "Si2", "centre's_charge": 1.99, "centre's_neighbours": [{"atoms": "Si2–O5", "group": "O(Si), which leaves", "length_ang": 1.658, "bond_order": 0.68, "charge": -1.03, "hydrogen_bonds_accepted": 0}, {"atoms": "Si2–O1", "group": "OH", "length_ang": 1.665, "bond_order": 0.7, "charge": -0.9, "hydrogen_bonds_accepted": 1, "angle_from_the_leaving_atom": 121}, {"atoms": "Si2–F3", "group": "F", "length_ang": 1.705, "bond_order": 0.5, "charge": -0.64, "hydrogen_bonds_accepted": 0, "angle_from_the_leaving_atom": 92}, {"atoms": "Si2–F4", "group": "F", "length_ang": 1.639, "bond_order": 0.6, "charge": -0.6, "hydrogen_bonds_accepted": 0, "angle_from_the_leaving_atom": 119}, {"atoms": "Si2–F7", "group": "F", "length_ang": 1.736, "bond_order": 0.47, "charge": -0.62, "hydrogen_bonds_accepted": 1, "angle_from_the_leaving_atom": 89}]}, {"point": "saddle 2", "what": "Between the two ends of its descents, H18 moves from O10 to O1.", "unstable_mode_per_cm": "541i", "that_mode_mostly_changes": ["O10–H18", "O1–H18"], "free_energy_at_25_C_kJ_per_mol": {"ωB97M-V": 5.7, "PBE0-D3(BJ)": 7.5, "r²SCAN-D4": -6.3, "LC-ωPBE-D3(BJ)": 8.4, "ωB97M-V in C-PCM": 15.4}, "energy_without_thermal_terms_by_ωB97M-V_kJ_per_mol": -60.0, "centre": "Si2", "centre's_charge": 2.01, "centre's_neighbours": [{"atoms": "Si2–O5", "group": "O(Si), which leaves", "length_ang": 1.664, "bond_order": 0.67, "charge": -1.02, "hydrogen_bonds_accepted": 1}, {"atoms": "Si2–O1", "group": "OH₂", "length_ang": 1.698, "bond_order": 0.62, "charge": -0.8, "hydrogen_bonds_accepted": 0, "angle_from_the_leaving_atom": 119}, {"atoms": "Si2–F3", "group": "F", "length_ang": 1.702, "bond_order": 0.5, "charge": -0.64, "hydrogen_bonds_accepted": 0, "angle_from_the_leaving_atom": 92}, {"atoms": "Si2–F4", "group": "F", "length_ang": 1.637, "bond_order": 0.6, "charge": -0.6, "hydrogen_bonds_accepted": 0, "angle_from_the_leaving_atom": 119}, {"atoms": "Si2–F7", "group": "F", "length_ang": 1.684, "bond_order": 0.52, "charge": -0.64, "hydrogen_bonds_accepted": 0, "angle_from_the_leaving_atom": 92}], "other_changing_bonds": [{"atoms": "O1–H18", "length_ang": 1.204, "bond_order": 0.41}, {"atoms": "O10–H18", "length_ang": 1.209, "bond_order": 0.42}]}, {"point": "intermediate 2", "what": "an adduct", "molecules": "Si₂H₅O₂F₃ + HF₂⁻ + 3 H₂O", "free_energy_at_25_C_kJ_per_mol": {"ωB97M-V": 3.9, "PBE0-D3(BJ)": 8.5, "r²SCAN-D4": -3.5, "LC-ωPBE-D3(BJ)": 9.0, "ωB97M-V in C-PCM": 10.6}, "energy_without_thermal_terms_by_ωB97M-V_kJ_per_mol": -65.8, "centre": "Si2", "centre's_charge": 2.02, "centre's_neighbours": [{"atoms": "Si2–O5", "group": "O(Si), which leaves", "length_ang": 1.658, "bond_order": 0.68, "charge": -1.02, "hydrogen_bonds_accepted": 1}, {"atoms": "Si2–O1", "group": "OH₂", "length_ang": 1.718, "bond_order": 0.58, "charge": -0.75, "hydrogen_bonds_accepted": 0, "angle_from_the_leaving_atom": 119}, {"atoms": "Si2–F3", "group": "F", "length_ang": 1.694, "bond_order": 0.51, "charge": -0.64, "hydrogen_bonds_accepted": 0, "angle_from_the_leaving_atom": 93}, {"atoms": "Si2–F4", "group": "F", "length_ang": 1.634, "bond_order": 0.61, "charge": -0.59, "hydrogen_bonds_accepted": 0, "angle_from_the_leaving_atom": 120}, {"atoms": "Si2–F7", "group": "F", "length_ang": 1.676, "bond_order": 0.53, "charge": -0.64, "hydrogen_bonds_accepted": 0, "angle_from_the_leaving_atom": 92}]}, {"point": "saddle 3", "what": "Between the two ends of its descents, Si2–F7 forms and H17 moves from F7 to F9.", "unstable_mode_per_cm": "52i", "that_mode_mostly_changes": ["Si2–F7"], "free_energy_at_25_C_kJ_per_mol": {"ωB97M-V": 16.3, "PBE0-D3(BJ)": 26.1, "r²SCAN-D4": 8.8, "LC-ωPBE-D3(BJ)": 25.1, "ωB97M-V in C-PCM": 25.5}, "energy_without_thermal_terms_by_ωB97M-V_kJ_per_mol": -53.1, "centre": "Si2", "centre's_charge": 2.01, "centre's_neighbours": [{"atoms": "Si2–O5", "group": "O(Si), which leaves", "length_ang": 1.647, "bond_order": 0.67, "charge": -1.03, "hydrogen_bonds_accepted": 0}, {"atoms": "Si2–O1", "group": "OH₂", "length_ang": 1.771, "bond_order": 0.52, "charge": -0.72, "hydrogen_bonds_accepted": 0, "angle_from_the_leaving_atom": 104}, {"atoms": "Si2–F3", "group": "F", "length_ang": 1.662, "bond_order": 0.55, "charge": -0.62, "hydrogen_bonds_accepted": 0, "angle_from_the_leaving_atom": 99}, {"atoms": "Si2–F4", "group": "F", "length_ang": 1.67, "bond_order": 0.54, "charge": -0.62, "hydrogen_bonds_accepted": 0, "angle_from_the_leaving_atom": 100}, {"atoms": "Si2–F7", "group": "F", "length_ang": 2.872, "bond_order": 0.06, "charge": -0.6, "hydrogen_bonds_accepted": 2, "angle_from_the_leaving_atom": 179}, {"atoms": "Si2–F8", "group": "F", "length_ang": 1.653, "bond_order": 0.58, "charge": -0.61, "hydrogen_bonds_accepted": 0, "angle_from_the_leaving_atom": 105}], "other_changing_bonds": [{"atoms": "F7–H17", "length_ang": 1.151, "bond_order": 0.4}, {"atoms": "F9–H17", "length_ang": 1.134, "bond_order": 0.42}]}, {"point": "intermediate 3", "what": "an adduct", "molecules": "Si₂H₅O₂F₄⁻ + HF + 3 H₂O", "free_energy_at_25_C_kJ_per_mol": {"ωB97M-V": -29.5, "PBE0-D3(BJ)": -12.0, "r²SCAN-D4": -32.5, "LC-ωPBE-D3(BJ)": -17.5, "ωB97M-V in C-PCM": -17.9}, "energy_without_thermal_terms_by_ωB97M-V_kJ_per_mol": -109.2, "centre": "Si2", "centre's_charge": 1.98, "centre's_neighbours": [{"atoms": "Si2–O5", "group": "O(Si), which leaves", "length_ang": 1.821, "bond_order": 0.46, "charge": -0.93, "hydrogen_bonds_accepted": 1}, {"atoms": "Si2–O1", "group": "OH₂", "length_ang": 1.873, "bond_order": 0.42, "charge": -0.71, "hydrogen_bonds_accepted": 0, "angle_from_the_leaving_atom": 89}, {"atoms": "Si2–F3", "group": "F", "length_ang": 1.692, "bond_order": 0.5, "charge": -0.64, "hydrogen_bonds_accepted": 0, "angle_from_the_leaving_atom": 88}, {"atoms": "Si2–F4", "group": "F", "length_ang": 1.685, "bond_order": 0.53, "charge": -0.64, "hydrogen_bonds_accepted": 0, "angle_from_the_leaving_atom": 177}, {"atoms": "Si2–F7", "group": "F", "length_ang": 1.682, "bond_order": 0.53, "charge": -0.64, "hydrogen_bonds_accepted": 0, "angle_from_the_leaving_atom": 91}, {"atoms": "Si2–F8", "group": "F", "length_ang": 1.68, "bond_order": 0.52, "charge": -0.64, "hydrogen_bonds_accepted": 0, "angle_from_the_leaving_atom": 89}]}, {"point": "saddle 4", "what": "Between the two ends of its descents, H22 moves from F9 to O5.", "unstable_mode_per_cm": "76i", "that_mode_mostly_changes": ["F9–H22", "O5–H22"], "free_energy_at_25_C_kJ_per_mol": {"ωB97M-V": -27.9, "PBE0-D3(BJ)": -11.0, "r²SCAN-D4": -32.0, "LC-ωPBE-D3(BJ)": -16.4, "ωB97M-V in C-PCM": -16.5}, "energy_without_thermal_terms_by_ωB97M-V_kJ_per_mol": -108.6, "note": "By ωB97M-V, with the thermal terms, it lies under a neighbouring minimum, and so is no barrier from that side.", "centre": "Si2", "centre's_charge": 1.98, "centre's_neighbours": [{"atoms": "Si2–O5", "group": "OH(Si), which leaves", "length_ang": 1.838, "bond_order": 0.44, "charge": -0.91, "hydrogen_bonds_accepted": 0}, {"atoms": "Si2–O1", "group": "OH₂", "length_ang": 1.866, "bond_order": 0.42, "charge": -0.72, "hydrogen_bonds_accepted": 0, "angle_from_the_leaving_atom": 88}, {"atoms": "Si2–F3", "group": "F", "length_ang": 1.69, "bond_order": 0.5, "charge": -0.63, "hydrogen_bonds_accepted": 0, "angle_from_the_leaving_atom": 88}, {"atoms": "Si2–F4", "group": "F", "length_ang": 1.682, "bond_order": 0.53, "charge": -0.64, "hydrogen_bonds_accepted": 0, "angle_from_the_leaving_atom": 177}, {"atoms": "Si2–F7", "group": "F", "length_ang": 1.681, "bond_order": 0.53, "charge": -0.64, "hydrogen_bonds_accepted": 0, "angle_from_the_leaving_atom": 90}, {"atoms": "Si2–F8", "group": "F", "length_ang": 1.678, "bond_order": 0.52, "charge": -0.64, "hydrogen_bonds_accepted": 0, "angle_from_the_leaving_atom": 88}], "other_changing_bonds": [{"atoms": "O5–H22", "length_ang": 1.193, "bond_order": 0.43}, {"atoms": "F9–H22", "length_ang": 1.159, "bond_order": 0.39}]}, {"point": "intermediate 4", "what": "an adduct", "molecules": "Si₂H₆O₂F₄ + F⁻ + 3 H₂O", "free_energy_at_25_C_kJ_per_mol": {"ωB97M-V": -27.4, "PBE0-D3(BJ)": -11.0, "r²SCAN-D4": -31.9, "LC-ωPBE-D3(BJ)": -16.5, "ωB97M-V in C-PCM": -15.9}, "energy_without_thermal_terms_by_ωB97M-V_kJ_per_mol": -108.8, "centre": "Si2", "centre's_charge": 1.99, "centre's_neighbours": [{"atoms": "Si2–O5", "group": "OH(Si), which leaves", "length_ang": 1.856, "bond_order": 0.43, "charge": -0.88, "hydrogen_bonds_accepted": 0}, {"atoms": "Si2–O1", "group": "OH₂", "length_ang": 1.859, "bond_order": 0.43, "charge": -0.72, "hydrogen_bonds_accepted": 0, "angle_from_the_leaving_atom": 88}, {"atoms": "Si2–F3", "group": "F", "length_ang": 1.688, "bond_order": 0.5, "charge": -0.63, "hydrogen_bonds_accepted": 0, "angle_from_the_leaving_atom": 87}, {"atoms": "Si2–F4", "group": "F", "length_ang": 1.678, "bond_order": 0.54, "charge": -0.64, "hydrogen_bonds_accepted": 0, "angle_from_the_leaving_atom": 177}, {"atoms": "Si2–F7", "group": "F", "length_ang": 1.676, "bond_order": 0.52, "charge": -0.64, "hydrogen_bonds_accepted": 0, "angle_from_the_leaving_atom": 88}, {"atoms": "Si2–F8", "group": "F", "length_ang": 1.678, "bond_order": 0.53, "charge": -0.64, "hydrogen_bonds_accepted": 0, "angle_from_the_leaving_atom": 90}]}, {"point": "saddle 5", "what": "Between the two ends of its descents, Si2–O5 breaks and H13 moves from O1 to F7.", "unstable_mode_per_cm": "53i", "that_mode_mostly_changes": ["Si2–O5"], "free_energy_at_25_C_kJ_per_mol": {"ωB97M-V": -2.2, "PBE0-D3(BJ)": 11.7, "r²SCAN-D4": -4.9, "LC-ωPBE-D3(BJ)": 11.5, "ωB97M-V in C-PCM": 3.9}, "energy_without_thermal_terms_by_ωB97M-V_kJ_per_mol": -73.6, "centre": "Si2", "centre's_charge": 2.03, "centre's_neighbours": [{"atoms": "Si2–O5", "group": "OH(Si), which leaves", "length_ang": 2.811, "bond_order": 0.07, "charge": -0.88, "hydrogen_bonds_accepted": 1}, {"atoms": "Si2–O1", "group": "OH", "length_ang": 1.701, "bond_order": 0.62, "charge": -0.83, "hydrogen_bonds_accepted": 1, "angle_from_the_leaving_atom": 78}, {"atoms": "Si2–F3", "group": "F", "length_ang": 1.659, "bond_order": 0.57, "charge": -0.6, "hydrogen_bonds_accepted": 0, "angle_from_the_leaving_atom": 73}, {"atoms": "Si2–F4", "group": "F", "length_ang": 1.672, "bond_order": 0.54, "charge": -0.64, "hydrogen_bonds_accepted": 0, "angle_from_the_leaving_atom": 84}, {"atoms": "Si2–F8", "group": "F", "length_ang": 1.635, "bond_order": 0.58, "charge": -0.61, "hydrogen_bonds_accepted": 0, "angle_from_the_leaving_atom": 176}, {"atoms": "Si2–F9", "group": "F", "length_ang": 1.675, "bond_order": 0.54, "charge": -0.64, "hydrogen_bonds_accepted": 0, "angle_from_the_leaving_atom": 83}], "other_changing_bonds": [{"atoms": "O1–H13", "length_ang": 1.317, "bond_order": 0.32}, {"atoms": "F7–H13", "length_ang": 1.056, "bond_order": 0.5}]}, {"point": "the products' complex", "molecules": "SiH₂OF₅⁻ + SiH₄O + 3 H₂O", "free_energy_at_25_C_kJ_per_mol": {"ωB97M-V": -53.0, "PBE0-D3(BJ)": -30.8, "r²SCAN-D4": -51.4, "LC-ωPBE-D3(BJ)": -35.7, "ωB97M-V in C-PCM": -39.2}, "energy_without_thermal_terms_by_ωB97M-V_kJ_per_mol": -136.6, "centre": "Si2", "centre's_charge": 2.0, "centre's_neighbours": [{"atoms": "Si2–O5", "group": "OH(Si), which leaves", "length_ang": 3.791, "bond_order": 0, "charge": -0.91, "hydrogen_bonds_accepted": 1}, {"atoms": "Si2–O1", "group": "OH₂", "length_ang": 1.87, "bond_order": 0.42, "charge": -0.72, "hydrogen_bonds_accepted": 0}, {"atoms": "Si2–F3", "group": "F", "length_ang": 1.683, "bond_order": 0.52, "charge": -0.65, "hydrogen_bonds_accepted": 0}, {"atoms": "Si2–F4", "group": "F", "length_ang": 1.722, "bond_order": 0.48, "charge": -0.61, "hydrogen_bonds_accepted": 1}, {"atoms": "Si2–F7", "group": "F", "length_ang": 1.714, "bond_order": 0.48, "charge": -0.61, "hydrogen_bonds_accepted": 1}, {"atoms": "Si2–F8", "group": "F", "length_ang": 1.681, "bond_order": 0.52, "charge": -0.65, "hydrogen_bonds_accepted": 0}, {"atoms": "Si2–F9", "group": "F", "length_ang": 1.68, "bond_order": 0.54, "charge": -0.64, "hydrogen_bonds_accepted": 0}]}], "barrier": {"at_25_C_kJ_per_mol": {"ωB97M-V": 27.3, "PBE0-D3(BJ)": 29.5, "r²SCAN-D4": 27.7, "LC-ωPBE-D3(BJ)": 32.1, "ωB97M-V in C-PCM": 31.7}, "range_over_the_methods_kJ_per_mol": 4.8, "that_range_as_percent_of_ωB97M-V's_barrier": 18, "by_ωB97M-V_it_runs": "from intermediate 3 to saddle 5", "its_parts_by_ωB97M-V_kJ_per_mol": {"energy_in_a_vacuum": 0.7, "the_continuum": 34.9, "zero_point_energy": -3.9, "thermal_enthalpy": 1.1, "minus_T_times_entropy": -5.5}, "the_same_rise_by_the_structures'_B3LYP-D4_kJ_per_mol": 21.5}, "rates": [{"celsius": 25, "barrier_by_ωB97M-V_kJ_per_mol": 27.3, "log10_of_the_rate_per_second_with_1_mol_per_L_of_etchant": {"ωB97M-V": 8.0, "PBE0-D3(BJ)": 7.6, "r²SCAN-D4": 7.9, "LC-ωPBE-D3(BJ)": 7.2, "ωB97M-V in C-PCM": 7.2}}, {"celsius": 80, "barrier_by_ωB97M-V_kJ_per_mol": 35.8, "log10_of_the_rate_per_second_with_1_mol_per_L_of_etchant": {"ωB97M-V": 7.6, "PBE0-D3(BJ)": 6.9, "r²SCAN-D4": 8.8, "LC-ωPBE-D3(BJ)": 6.5, "ωB97M-V in C-PCM": 6.6}}], "another_path": {"mechanism": "associative: the centre takes a new group, and the bond breaks afterwards", "points": ["the reactants' complex", "saddle 1", "intermediate 1", "saddle 2", "intermediate 2", "saddle 3", "intermediate 3", {"point": "saddle 6", "what": "Between the two ends of its descents, H13 moves from O1 to F7 and H24 moves from O10 to O5.", "unstable_mode_per_cm": "556i", "that_mode_mostly_changes": ["O10–H24", "O5–H24"], "free_energy_at_25_C_kJ_per_mol": {"ωB97M-V": -14.5, "PBE0-D3(BJ)": -3.7, "r²SCAN-D4": -24.3, "LC-ωPBE-D3(BJ)": -7.9, "ωB97M-V in C-PCM": -4.9}, "energy_without_thermal_terms_by_ωB97M-V_kJ_per_mol": -84.2, "note": "By ωB97M-V, with the thermal terms, it lies under a neighbouring minimum, and so is no barrier from that side.", "centre": "Si2", "centre's_charge": 1.98, "centre's_neighbours": [{"atoms": "Si2–O5", "group": "OH(Si), which leaves", "length_ang": 1.85, "bond_order": 0.44, "charge": -0.9, "hydrogen_bonds_accepted": 0}, {"atoms": "Si2–O1", "group": "OH₂", "length_ang": 1.793, "bond_order": 0.49, "charge": -0.78, "hydrogen_bonds_accepted": 0, "angle_from_the_leaving_atom": 90}, {"atoms": "Si2–F3", "group": "F", "length_ang": 1.696, "bond_order": 0.51, "charge": -0.62, "hydrogen_bonds_accepted": 0, "angle_from_the_leaving_atom": 87}, {"atoms": "Si2–F4", "group": "F", "length_ang": 1.681, "bond_order": 0.52, "charge": -0.65, "hydrogen_bonds_accepted": 0, "angle_from_the_leaving_atom": 90}, {"atoms": "Si2–F8", "group": "F", "length_ang": 1.686, "bond_order": 0.53, "charge": -0.64, "hydrogen_bonds_accepted": 0, "angle_from_the_leaving_atom": 178}, {"atoms": "Si2–F9", "group": "F", "length_ang": 1.718, "bond_order": 0.48, "charge": -0.62, "hydrogen_bonds_accepted": 1, "angle_from_the_leaving_atom": 88}], "other_changing_bonds": [{"atoms": "O1–H13", "length_ang": 1.206, "bond_order": 0.42}, {"atoms": "O5–H24", "length_ang": 1.184, "bond_order": 0.43}, {"atoms": "F7–H13", "length_ang": 1.139, "bond_order": 0.41}, {"atoms": "O10–H24", "length_ang": 1.235, "bond_order": 0.4}]}, {"point": "intermediate 5", "what": "an adduct", "molecules": "Si₂H₅O₂F₄⁻ + HF + 3 H₂O", "free_energy_at_25_C_kJ_per_mol": {"ωB97M-V": -13.1, "PBE0-D3(BJ)": 3.2, "r²SCAN-D4": -14.8, "LC-ωPBE-D3(BJ)": -1.5, "ωB97M-V in C-PCM": -4.8}, "energy_without_thermal_terms_by_ωB97M-V_kJ_per_mol": -92.2, "centre": "Si2", "centre's_charge": 1.98, "centre's_neighbours": [{"atoms": "Si2–O5", "group": "OH(Si), which leaves", "length_ang": 1.912, "bond_order": 0.38, "charge": -0.84, "hydrogen_bonds_accepted": 0}, {"atoms": "Si2–O1", "group": "OH", "length_ang": 1.755, "bond_order": 0.53, "charge": -0.82, "hydrogen_bonds_accepted": 1, "angle_from_the_leaving_atom": 88}, {"atoms": "Si2–F3", "group": "F", "length_ang": 1.695, "bond_order": 0.51, "charge": -0.62, "hydrogen_bonds_accepted": 0, "angle_from_the_leaving_atom": 84}, {"atoms": "Si2–F4", "group": "F", "length_ang": 1.679, "bond_order": 0.54, "charge": -0.64, "hydrogen_bonds_accepted": 0, "angle_from_the_leaving_atom": 176}, {"atoms": "Si2–F8", "group": "F", "length_ang": 1.688, "bond_order": 0.52, "charge": -0.65, "hydrogen_bonds_accepted": 0, "angle_from_the_leaving_atom": 88}, {"atoms": "Si2–F9", "group": "F", "length_ang": 1.704, "bond_order": 0.49, "charge": -0.61, "hydrogen_bonds_accepted": 1, "angle_from_the_leaving_atom": 88}]}, {"point": "saddle 7", "what": "Between the two ends of its descents, Si2–O5 breaks.", "unstable_mode_per_cm": "70i", "that_mode_mostly_changes": ["Si2–O5"], "free_energy_at_25_C_kJ_per_mol": {"ωB97M-V": -1.2, "PBE0-D3(BJ)": 15.1, "r²SCAN-D4": -1.7, "LC-ωPBE-D3(BJ)": 15.6, "ωB97M-V in C-PCM": 7.8}, "energy_without_thermal_terms_by_ωB97M-V_kJ_per_mol": -76.2, "centre": "Si2", "centre's_charge": 2.04, "centre's_neighbours": [{"atoms": "Si2–O5", "group": "OH(Si), which leaves", "length_ang": 2.838, "bond_order": 0.07, "charge": -0.91, "hydrogen_bonds_accepted": 0}, {"atoms": "Si2–O1", "group": "OH", "length_ang": 1.689, "bond_order": 0.65, "charge": -0.84, "hydrogen_bonds_accepted": 1, "angle_from_the_leaving_atom": 75}, {"atoms": "Si2–F3", "group": "F", "length_ang": 1.65, "bond_order": 0.58, "charge": -0.6, "hydrogen_bonds_accepted": 0, "angle_from_the_leaving_atom": 71}, {"atoms": "Si2–F4", "group": "F", "length_ang": 1.672, "bond_order": 0.54, "charge": -0.64, "hydrogen_bonds_accepted": 0, "angle_from_the_leaving_atom": 85}, {"atoms": "Si2–F8", "group": "F", "length_ang": 1.634, "bond_order": 0.59, "charge": -0.61, "hydrogen_bonds_accepted": 0, "angle_from_the_leaving_atom": 176}, {"atoms": "Si2–F9", "group": "F", "length_ang": 1.7, "bond_order": 0.51, "charge": -0.61, "hydrogen_bonds_accepted": 1, "angle_from_the_leaving_atom": 86}]}, "the products' complex"], "barrier_at_25_C_kJ_per_mol": {"ωB97M-V": 28.3, "PBE0-D3(BJ)": 29.5, "r²SCAN-D4": 30.8, "LC-ωPBE-D3(BJ)": 33.1, "ωB97M-V in C-PCM": 31.7}}, "other_minima": [{"point": "intermediate 6", "what": "an adduct", "molecules": "Si₂H₄O₂F₄²⁻ + HF + H₃O⁺ + 2 H₂O", "free_energy_at_25_C_kJ_per_mol": {"ωB97M-V": 6.7, "PBE0-D3(BJ)": 21.2, "r²SCAN-D4": 1.5, "LC-ωPBE-D3(BJ)": 15.9, "ωB97M-V in C-PCM": 22.1}, "energy_without_thermal_terms_by_ωB97M-V_kJ_per_mol": -69.4, "centre": "Si2", "centre's_charge": 1.96, "centre's_neighbours": [{"atoms": "Si2–O5", "group": "O(Si), which leaves", "length_ang": 1.819, "bond_order": 0.47, "charge": -0.97, "hydrogen_bonds_accepted": 1}, {"atoms": "Si2–O1", "group": "OH", "length_ang": 1.782, "bond_order": 0.52, "charge": -0.83, "hydrogen_bonds_accepted": 1, "angle_from_the_leaving_atom": 90}, {"atoms": "Si2–F3", "group": "F", "length_ang": 1.703, "bond_order": 0.51, "charge": -0.65, "hydrogen_bonds_accepted": 0, "angle_from_the_leaving_atom": 179}, {"atoms": "Si2–F4", "group": "F", "length_ang": 1.703, "bond_order": 0.51, "charge": -0.65, "hydrogen_bonds_accepted": 0, "angle_from_the_leaving_atom": 89}, {"atoms": "Si2–F8", "group": "F", "length_ang": 1.702, "bond_order": 0.49, "charge": -0.64, "hydrogen_bonds_accepted": 0, "angle_from_the_leaving_atom": 89}, {"atoms": "Si2–F9", "group": "F", "length_ang": 1.724, "bond_order": 0.47, "charge": -0.62, "hydrogen_bonds_accepted": 1, "angle_from_the_leaving_atom": 89}]}], "ways_into_side_wells": [{"from": "intermediate 3", "to": "intermediate 6", "point": "saddle 8", "what": "Between the two ends of its descents, H13 moves from O1 to O12 and H24 moves from O12 to O11.", "unstable_mode_per_cm": "625i", "that_mode_mostly_changes": ["O12–H24", "O11–H24"], "free_energy_at_25_C_kJ_per_mol": {"ωB97M-V": 2.8, "PBE0-D3(BJ)": 13.9, "r²SCAN-D4": -9.4, "LC-ωPBE-D3(BJ)": 10.8, "ωB97M-V in C-PCM": 17.6}, "energy_without_thermal_terms_by_ωB97M-V_kJ_per_mol": -70.9, "note": "By ωB97M-V, with the thermal terms, it lies under a neighbouring minimum, and so is no barrier from that side.", "centre": "Si2", "centre's_charge": 1.96, "centre's_neighbours": [{"atoms": "Si2–O5", "group": "O(Si), which leaves", "length_ang": 1.82, "bond_order": 0.46, "charge": -0.95, "hydrogen_bonds_accepted": 1}, {"atoms": "Si2–O1", "group": "OH", "length_ang": 1.759, "bond_order": 0.55, "charge": -0.87, "hydrogen_bonds_accepted": 1, "angle_from_the_leaving_atom": 91}, {"atoms": "Si2–F3", "group": "F", "length_ang": 1.705, "bond_order": 0.5, "charge": -0.66, "hydrogen_bonds_accepted": 0, "angle_from_the_leaving_atom": 90}, {"atoms": "Si2–F4", "group": "F", "length_ang": 1.703, "bond_order": 0.51, "charge": -0.65, "hydrogen_bonds_accepted": 0, "angle_from_the_leaving_atom": 176}, {"atoms": "Si2–F7", "group": "F", "length_ang": 1.732, "bond_order": 0.46, "charge": -0.62, "hydrogen_bonds_accepted": 1, "angle_from_the_leaving_atom": 89}, {"atoms": "Si2–F8", "group": "F", "length_ang": 1.715, "bond_order": 0.49, "charge": -0.63, "hydrogen_bonds_accepted": 0, "angle_from_the_leaving_atom": 87}], "other_changing_bonds": [{"atoms": "O1–H13", "length_ang": 1.477, "bond_order": 0.21}, {"atoms": "O11–H24", "length_ang": 1.205, "bond_order": 0.42}, {"atoms": "O12–H13", "length_ang": 1.043, "bond_order": 0.62}, {"atoms": "O12–H24", "length_ang": 1.214, "bond_order": 0.42}]}], "net_reaction": {"about": "That bond's reaction with the neutral reagent, between separate molecules in the continuum with no explicit water, each at 1 mol/L but for water, which is pure. Against eight measured equilibria, ωB97M-V's net reactions are 28 kJ/mol (109%) too favourable for the four in which HF replaces a borate's OH, and 6 (47%) off on average for the rest. Against the NBS tables (Wagman et al., J. Phys. Chem. Ref. Data 11, Suppl. 2, 1982), ωB97M-V in SMD hydrates a lone HF 14 kJ/mol (43%) too weakly, and a water 4 kJ/mol (16%) too strongly, which by itself makes the side with HF too high.", "smiles": "F + O[Si](F)(F)O[SiH3] >> O[SiH3] + O[Si](F)(F)F", "free_energy_at_25_C_kJ_per_mol": {"ωB97M-V": -18.7, "PBE0-D3(BJ)": -17.5, "r²SCAN-D4": -22.7, "LC-ωPBE-D3(BJ)": -14.8, "CCSD(T)": -18.5, "ωB97M-V in C-PCM": -15.3}, "energy_without_thermal_terms_by_ωB97M-V_kJ_per_mol": -12.4}, "other_saddles_or_held_points": {"about": "These are the structures' own B3LYP-D4 energies, with no thermal terms, above the reactants' complex. None is on the paths above.", "list": [{"between": ["the products' complex", "intermediate 3"], "is_a_saddle": true, "energy_kJ_per_mol": 11.1, "changing_bonds_ang": ["O–H 1.57", "Si–O 2.78", "F–H 1.19", "O–H 1.16"]}, {"between": ["intermediate 3", "intermediate 1"], "is_a_saddle": true, "energy_kJ_per_mol": 24.3, "changing_bonds_ang": ["O–H 1.06", "Si–F 2.87", "F–H 1.06", "F–H 1.24", "O–H 1.43"]}, {"between": ["intermediate 5", "intermediate 1"], "is_a_saddle": true, "energy_kJ_per_mol": 28.4, "changing_bonds_ang": ["Si–F 2.23", "F–H 1.20", "F–H 1.07", "O–H 1.30", "O–H 1.16"]}]}, "starts_in_the_search": 9335, "series": ["Si–OSiH₃, with OH or F on the centre, in which what changes is the number of F groups on the centre", "Si(OH)F₂–OSiH₃ with each etchant"], "structures_ang": {"the separate cluster": ["O -1.799 0.250 1.042", "Si -0.204 0.268 1.256", "F 0.288 1.692 1.790", "F 0.234 -0.749 2.408", "O 0.548 -0.094 -0.092", "Si 0.784 -0.392 -1.704", "H -2.414 0.453 1.764", "H -0.520 -0.711 -2.328", "H 1.712 -1.537 -1.819", "H 1.371 0.819 -2.318"], "the reactants' complex": ["O -1.279 -0.336 1.574", "Si -2.499 0.003 0.601", "F -2.839 -1.301 -0.264", "F -3.838 0.243 1.449", "O -2.305 1.266 -0.353", "Si -1.742 2.116 -1.654", "F 0.474 1.329 1.949", "F 2.850 -2.467 1.319", "F 3.733 -0.448 0.652", "O 0.320 -0.524 -1.466", "O 0.268 -2.458 0.437", "O 1.825 1.011 -0.019", "H -0.545 0.374 1.764", "H -1.832 1.283 -2.873", "H -2.610 3.307 -1.795", "H -0.348 2.539 -1.407", "H 3.274 -1.534 1.014", "H 0.326 -1.335 -0.892", "H 0.693 -0.795 -2.318", "H 1.179 -2.485 0.801", "H 1.254 0.444 -0.644", "H -0.226 -1.843 1.017", "H 1.240 1.176 0.859", "H 2.626 0.434 0.249"], "saddle 1": ["O -0.710 -0.210 1.303", "Si -1.819 0.091 0.167", "F -1.675 -0.774 -1.179", "F -3.091 -0.696 0.804", "O -2.423 1.570 -0.033", "Si -2.040 3.096 -0.559", "F -0.003 1.165 -0.915", "F 3.280 0.323 0.697", "F 1.492 0.981 1.959", "O 1.212 -2.710 -1.182", "O 0.178 -2.863 1.332", "O 1.873 -0.189 -1.373", "H 0.128 0.314 1.423", "H -1.789 3.113 -2.016", "H -3.240 3.918 -0.271", "H -0.891 3.649 0.189", "H 2.381 0.667 1.360", "H 0.498 -2.951 -1.792", "H 0.831 -2.824 -0.273", "H 0.864 -2.993 2.004", "H 1.601 -1.165 -1.323", "H -0.124 -1.935 1.448", "H 0.966 0.449 -1.168", "H 2.501 -0.027 -0.604"], "intermediate 1": ["O -0.165 1.673 0.315", "Si 0.767 0.876 1.441", "F 2.122 1.792 0.960", "F 0.922 1.472 2.960", "O 1.523 -0.551 1.065", "Si 2.937 -0.964 0.331", "F -0.608 -0.024 2.000", "F -3.576 -1.115 -0.291", "F 0.128 -1.545 -1.940", "O 0.382 0.838 -2.173", "O -2.875 1.497 0.229", "O -1.398 -1.937 0.271", "H -1.145 1.529 0.341", "H 3.079 -0.320 -0.996", "H 4.102 -0.599 1.175", "H 2.920 -2.436 0.154", "H -0.810 -1.831 -0.512", "H 0.208 1.233 -1.273", "H 1.301 1.066 -2.388", "H 0.259 -0.530 -2.048", "H -3.203 0.602 -0.004", "H -3.174 2.069 -0.494", "H -1.059 -1.299 0.941", "H -2.637 -1.495 -0.063"], "saddle 2": ["O -0.192 1.765 -0.187", "Si 0.714 1.339 1.184", "F 2.112 1.473 0.223", "F 1.333 2.476 2.187", "O 1.011 -0.270 1.489", "Si 2.313 -1.246 1.158", "F -0.692 1.307 2.109", "F -2.696 1.860 -0.226", "F -3.503 -0.157 0.513", "O 0.348 0.843 -2.346", "O -0.292 -1.634 -1.949", "O -1.298 -1.736 0.568", "H -1.207 1.814 -0.134", "H 2.505 -1.413 -0.301", "H 3.547 -0.702 1.770", "H 2.003 -2.563 1.761", "H -3.138 0.801 0.166", "H 0.121 1.350 -1.272", "H 1.301 0.890 -2.531", "H 0.115 -0.145 -2.241", "H -0.976 -1.953 -2.556", "H -0.694 -1.692 -1.039", "H -0.625 -1.229 1.063", "H -2.108 -1.178 0.590"], "intermediate 2": ["O -0.218 1.749 -0.187", "Si 0.718 1.332 1.191", "F 2.091 1.474 0.209", "F 1.333 2.477 2.181", "O 1.014 -0.270 1.502", "Si 2.309 -1.260 1.177", "F -0.696 1.319 2.091", "F -2.633 1.823 -0.255", "F -3.532 -0.142 0.584", "O 0.424 0.888 -2.455", "O -0.318 -1.641 -1.965", "O -1.301 -1.751 0.593", "H -1.274 1.784 -0.174", "H 2.482 -1.446 -0.282", "H 3.549 -0.707 1.768", "H 1.997 -2.564 1.804", "H -3.145 0.750 0.209", "H 0.114 1.469 -1.140", "H 1.379 0.889 -2.626", "H 0.172 -0.072 -2.331", "H -1.012 -1.966 -2.558", "H -0.709 -1.691 -1.054", "H -0.630 -1.241 1.085", "H -2.114 -1.204 0.634"], "saddle 3": ["O -0.182 -0.196 -0.625", "Si -0.875 -0.431 0.988", "F 0.038 -1.817 1.054", "F -1.265 1.191 0.918", "O -2.352 -1.098 0.698", "Si -3.845 -0.587 0.240", "F 1.709 0.730 1.462", "F -0.762 -0.305 2.632", "F 1.844 2.721 0.349", "O 0.275 2.099 -1.667", "O 3.386 -1.028 0.397", "O 1.658 -1.710 -1.551", "H -0.074 0.736 -1.038", "H -4.456 0.268 1.288", "H -4.689 -1.788 0.036", "H -3.770 0.183 -1.027", "H 1.778 1.737 0.910", "H 2.381 -1.527 -0.890", "H 0.860 2.470 -0.958", "H -0.499 2.682 -1.702", "H 0.533 -0.829 -1.005", "H 3.538 -1.737 1.041", "H 2.782 -0.388 0.851", "H 1.987 -1.375 -2.399"], "intermediate 3": ["O 1.485 0.186 -0.847", "Si 1.523 1.370 0.604", "F 2.138 0.089 1.522", "F 3.074 1.830 0.130", "O -0.150 0.807 1.051", "Si -0.564 -0.065 2.410", "F 1.550 2.421 1.918", "F 0.826 2.514 -0.412", "F -1.859 0.947 -0.566", "O -0.229 0.868 -2.770", "O -2.012 -1.794 -0.791", "O 0.660 -2.268 -0.501", "H 0.796 -2.594 0.402", "H 0.041 0.527 3.623", "H -0.168 -1.488 2.297", "H -2.042 0.012 2.503", "H -2.343 -2.058 -1.662", "H 1.212 -0.767 -0.648", "H -0.968 0.936 -2.128", "H -0.449 0.105 -3.327", "H 0.916 0.473 -1.620", "H -1.051 0.923 0.185", "H -2.066 -0.815 -0.781", "H -0.322 -2.158 -0.591"], "saddle 4": ["O 1.476 0.205 -0.854", "Si 1.526 1.374 0.599", "F 2.127 0.083 1.508", "F 3.074 1.835 0.131", "O -0.162 0.804 1.050", "Si -0.567 -0.080 2.412", "F 1.545 2.406 1.925", "F 0.821 2.525 -0.399", "F -1.861 0.911 -0.570", "O -0.256 0.887 -2.748", "O -2.000 -1.798 -0.795", "O 0.674 -2.255 -0.523", "H 0.816 -2.588 0.376", "H 0.050 0.514 3.616", "H -0.168 -1.499 2.283", "H -2.044 -0.001 2.511", "H -2.334 -2.057 -1.667", "H 1.213 -0.754 -0.662", "H -0.984 0.932 -2.089", "H -0.470 0.128 -3.312", "H 0.900 0.494 -1.624", "H -1.015 0.899 0.223", "H -2.052 -0.816 -0.781", "H -0.310 -2.152 -0.609"], "intermediate 4": ["O 1.435 0.223 -0.997", "Si 1.579 1.358 0.469", "F 2.190 0.037 1.324", "F 3.108 1.811 -0.055", "O -0.109 0.795 0.995", "Si -0.466 -0.106 2.367", "F 0.835 2.536 -0.462", "F 1.664 2.353 1.817", "F -1.881 0.908 -0.562", "O -0.393 0.929 -2.777", "O -2.030 -1.761 -0.805", "O 0.646 -2.239 -0.653", "H 0.858 -2.578 0.231", "H -1.935 -0.011 2.528", "H 0.216 0.475 3.540", "H -0.084 -1.525 2.198", "H -2.076 -0.779 -0.719", "H 1.183 -0.740 -0.808", "H -1.085 0.951 -2.072", "H -0.630 0.179 -3.345", "H 0.818 0.525 -1.732", "H -0.949 0.895 0.243", "H -2.553 -2.105 -0.066", "H -0.341 -2.131 -0.659"], "saddle 5": ["O 0.640 1.365 -0.997", "Si 0.719 -0.023 -1.976", "F 0.381 -1.620 -2.275", "F -0.816 0.352 -2.523", "O -0.664 -0.991 0.272", "Si -1.265 -2.530 0.090", "F -1.182 2.841 -0.638", "F 1.516 0.426 -3.330", "F 2.068 -0.527 -1.120", "O -2.458 0.908 0.771", "O 2.279 1.751 1.086", "O 1.328 -0.569 2.143", "H -0.375 2.188 -0.831", "H -0.109 -3.446 -0.007", "H -2.077 -2.890 1.282", "H -2.129 -2.647 -1.109", "H 3.223 1.649 0.896", "H 1.326 1.490 -0.286", "H -2.091 1.702 0.320", "H 0.609 -0.736 1.488", "H -2.488 1.141 1.712", "H 2.017 0.921 1.562", "H 0.875 -0.483 2.996", "H -1.328 -0.269 0.475"], "the products' complex": ["O 1.103 0.013 1.226", "Si 0.523 -1.751 1.002", "F 1.822 -2.249 1.950", "F -0.740 -1.164 -0.009", "O 0.929 -0.211 -2.439", "Si -0.599 0.396 -2.675", "F 1.520 -1.822 -0.390", "F -0.446 -1.510 2.355", "F -0.006 -3.330 0.784", "O 2.569 1.193 -0.650", "O -0.684 1.825 1.886", "O -2.769 0.449 0.777", "H 1.053 -0.888 -1.733", "H -0.993 1.330 -1.594", "H -0.521 1.148 -3.951", "H -1.605 -0.685 -2.800", "H -0.779 1.902 2.847", "H -2.125 -0.232 0.484", "H 2.089 0.887 -1.450", "H 0.414 0.695 1.504", "H 1.669 0.437 0.515", "H -1.528 1.414 1.570", "H 2.443 2.154 -0.628", "H -3.339 -0.001 1.419"], "saddle 6": ["O 1.013 1.435 -1.001", "Si 1.052 -0.223 -1.683", "F 1.021 -1.821 -2.249", "F 0.067 0.318 -2.933", "O -0.454 -0.661 -0.702", "Si -1.040 -2.212 -0.480", "F -0.746 2.976 -1.160", "F 2.451 0.109 -2.564", "F 2.005 -0.698 -0.335", "O -1.813 1.070 0.301", "O -0.734 1.119 2.704", "O 1.281 -0.669 2.290", "H 0.122 2.239 -1.118", "H -0.001 -3.101 0.081", "H -2.140 -2.063 0.505", "H -1.590 -2.777 -1.731", "H 0.017 0.482 2.579", "H 1.417 1.521 -0.125", "H -1.578 1.901 -0.187", "H 1.522 -0.708 1.339", "H -1.444 1.171 1.232", "H -0.318 1.961 2.942", "H 0.999 -1.569 2.514", "H -1.110 0.200 -0.221"], "intermediate 5": ["O -1.078 0.725 -1.530", "Si -1.877 0.549 0.022", "F -2.483 0.229 1.572", "F -2.928 1.838 -0.204", "O -0.706 -0.915 0.395", "Si -0.706 -1.837 1.810", "F 0.660 2.172 -2.241", "F -2.961 -0.551 -0.660", "F -0.690 1.574 0.687", "O 1.849 0.987 1.482", "O 2.640 0.607 -1.136", "O 1.055 -1.555 -1.325", "H -0.124 1.548 -1.915", "H 0.380 -2.823 1.601", "H -0.401 -0.995 2.982", "H -1.996 -2.537 1.966", "H 2.471 0.781 -0.179", "H -1.525 0.292 -2.271", "H -0.007 -1.167 -0.327", "H 1.713 -0.803 -1.297", "H 2.198 1.768 1.937", "H 2.050 1.240 -1.595", "H 1.545 -2.340 -1.035", "H 0.920 1.213 1.263"], "saddle 7": ["O 0.693 1.434 -0.879", "Si 1.037 0.145 -1.916", "F 0.591 -1.350 -2.453", "F 0.001 0.826 -3.039", "O -1.346 -0.629 -0.583", "Si -1.549 -2.239 -0.292", "F -1.172 2.965 -0.983", "F 2.401 0.501 -2.741", "F 1.869 -0.634 -0.656", "O -1.810 1.293 1.260", "O 1.684 -1.344 1.979", "O 0.893 1.258 1.848", "H -0.383 2.322 -0.991", "H -0.312 -2.869 0.236", "H -2.634 -2.447 0.704", "H -1.920 -2.897 -1.566", "H 0.969 -1.973 2.166", "H 0.921 1.344 0.078", "H -1.843 2.020 0.611", "H 1.193 0.341 2.066", "H -0.892 1.341 1.614", "H 1.728 -1.297 1.003", "H 1.418 1.859 2.399", "H -1.536 0.032 0.135"], "intermediate 6": ["O 0.525 -1.763 0.245", "Si 0.494 -0.957 -1.344", "F 1.772 -1.940 -1.888", "F 0.469 -0.165 -2.851", "O -0.866 0.114 -0.783", "Si -2.448 0.006 -1.241", "F -1.181 -3.167 1.112", "F -0.651 -2.093 -1.889", "F 1.623 0.205 -0.757", "O -0.348 1.594 1.129", "O 1.433 2.850 -0.280", "O 1.093 -0.099 2.530", "H -0.440 -2.533 0.697", "H -3.128 -1.183 -0.669", "H -2.607 -0.007 -2.714", "H -3.120 1.218 -0.703", "H 1.686 1.957 -0.604", "H 0.810 -1.190 0.982", "H 0.321 2.235 0.716", "H 0.757 -0.426 3.380", "H 0.180 1.015 1.762", "H 2.223 3.201 0.160", "H 2.005 0.185 2.703", "H -0.602 0.942 0.309"], "saddle 8": ["O 1.621 -1.248 0.364", "Si 1.224 -0.030 1.569", "F 0.993 -1.237 2.750", "F 2.853 0.150 2.030", "O -0.538 -0.113 1.125", "Si -1.712 0.900 1.710", "F 1.443 1.189 0.358", "F 0.789 1.189 2.693", "F -1.380 -1.720 -0.412", "O -2.066 0.229 -2.179", "O 0.429 1.079 -2.066", "O 1.567 -1.045 -2.144", "H 1.636 -1.181 -1.112", "H -1.444 2.322 1.391", "H -1.930 0.743 3.167", "H -2.965 0.503 1.016", "H 0.661 1.283 -1.125", "H 2.472 -0.954 -2.484", "H -2.741 0.782 -1.754", "H -1.955 -0.544 -1.581", "H 1.549 -2.149 0.704", "H -0.958 -1.036 0.274", "H -0.553 0.858 -2.089", "H 1.004 0.029 -2.204"]}, "run_times": ["search by a learned potential (OrbMol-v2) plus a model of solvation (24 atoms): 648 s on 32 vCPUs (AMD EPYC).", "convergence of saddles, with the descents to their ends, by B3LYP-D4 in C-PCM water, in PySCF, 13 runs (24 atoms): 260 to 990 s each on 8 vCPUs (AMD EPYC, Intel Xeon).", "relaxation of the lowest candidates by B3LYP-D4 in C-PCM water, in PySCF, 13 runs (24 atoms): 46 to 406 s each on 8 vCPUs (AMD EPYC, Intel Xeon).", "vibrations by B3LYP-D4 in C-PCM water, in PySCF, 18 runs (24 atoms): 571 to 995 s each on 16 vCPUs (AMD EPYC, Intel Xeon).", "def2-TZVPD single points in PySCF, in four functionals in SMD water, and in ωB97M-V also in C-PCM and a vacuum, 29 runs (2 to 24 atoms): 11 to 1,233 s each on 4 vCPUs (AMD EPYC, Intel Xeon).", "search by a learned potential (OrbMol-v2) plus a model of solvation, 4 runs (2 to 10 atoms): 11 to 237 s each on 4 vCPUs (AMD EPYC, Intel Xeon).", "relaxation of the lowest candidates by B3LYP-D4 in C-PCM water, in PySCF, 9 runs (2 to 14 atoms): 12 to 294 s each on 4 vCPUs (AMD EPYC).", "vibrations by B3LYP-D4 in C-PCM water, in PySCF, 6 runs (2 to 14 atoms): 7 to 282 s each on 4 vCPUs (AMD EPYC, Intel Xeon).", "search by a learned potential (OrbMol-v2) plus a model of solvation, 2 runs (14 atoms): 235 to 416 s each on 16 vCPUs (AMD EPYC)."]}